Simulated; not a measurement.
{"reaction": "Si(NHiPr)(NMe2)3 → SiH(NMe2)3 + HN=CMe2", "what": "β-Hydride elimination from NHiPr in tris(dimethylamino)(isopropylamino)silane, in the gas", "ligands": {"NHiPr": "isopropylamido", "NMe2": "dimethylamido"}, "about": "Each species is calculated as one uncharged molecule in vacuum, in its lowest form found, whatever its form in a real solid, liquid or vapour. Molecules are chosen to fill series, and some have never been made.", "series": ["β-Hydride elimination from NHiPr in M(NHiPr)(NMe2)3, in the gas", "β-Hydride elimination from X in Si(NMe2)3X, in the gas", "β-Hydride elimination from NHiPr in Si(NHiPr)Z3, in the gas"], "method": {"program": "The DFT code, in Gaussian basis sets, with all electrons and scalar relativity (X2C).", "structures": "Shapes, conformers and spins were searched with the learned potential OrbMol-v2. The lowest few of each spin were then relaxed in PBE0-D3(BJ), which also gave the harmonic vibrations. That used x2c-TZVPPall on C and H, and the energies' basis on other atoms.", "energies": "Single points on those structures, each with a search for lower electronic states, in x2c-TZVPPall (quadruple zeta from K on) with added diffuse functions, and with no counterpoise correction. Open shells are unrestricted, and so is a singlet where that lowers it. Each species has the spin that is lowest in ωB97M-V, which is the main method. ωB97M(2) is a double hybrid.", "CCSD(T)": "On restricted Hartree–Fock orbitals, in x2c-TZVPPall, plus MP2's change on going to x2c-QZVPPall with added diffuse functions. Hf to Hg instead have cc-pwCVTZ-PP and cc-pwCVQZ-PP, with core potentials. The valence is correlated, with any shells just under it, and the rest is frozen. It isn't extrapolated to a complete basis.", "thermal_terms": "An ideal gas at 1 bar, of rigid rotors with PBE0-D3(BJ)'s unscaled harmonic vibrations. The entropy of modes under about 100 cm⁻¹ is damped by Grimme's formula. Only one conformer counts, so entropies and free energies of floppy molecules are rough. All the methods share these terms, and the spin–orbit shift.", "charges_and_bond_orders": "Intrinsic charges and spin populations come from the DFT code's own form of intrinsic atomic orbitals, and bond orders are Wiberg–Mayer indices in similar orbitals.", "spin_orbit_coupling": "Only degenerate radicals' first-order lowering is counted, from their PBE0 orbitals, or for a free atom from the DFT code's built-in PBE atom."}, "check_against_measurements": "This kind of step is unchecked, as the check had no such case. On 16 measured enthalpies of reductive elimination (of H2, CH4, SiH4 or a halogen, mostly from groups 13 and 14), ωB97M-V is off by a mean of 11 kJ/mol (3.7%), and passes the marks that were set beforehand.", "check_of_the_search": "Of 139 random reactions that were searched again, with 2.5 times the effort and other random starts, 0 of 263 species and 2 of 32 saddles came out over 4 kJ/mol lower. The largest fall in a barrier was 41 kJ/mol (13%). The reaction enthalpies moved by a mean of 0.1 kJ/mol (0.04%). That leaves out 1 whose repeat hadn't ended.", "products_less_reactants": {"enthalpy_at_298_K_kJ_per_mol": {"ωB97M-V": 152.1, "PBE0-D3(BJ)": 154.5, "r²SCAN-D4": 148.2, "ωB97M(2)": 149.7, "CCSD(T)": 149.1}, "agreement": "The 5 values agree on its sign. They span 6 kJ/mol, or 4% of ωB97M-V's.", "its_parts_kJ_per_mol": {"ωB97M-V electronic energy": 166.6, "spin–orbit shift": 0.0, "PBE0-D3(BJ) zero-point energy": -15.8, "heating to 298 K": 1.4}, "PBE0-D3(BJ)_entropy_at_298_K_J_per_mol_K": 191, "ωB97M-V_Gibbs_energy_at_1_bar_kJ_per_mol": {"298 K": 95, "500 K": 55, "700 K": 16}, "D3(BJ)_dispersion's_part_of_PBE0's_value_kJ_per_mol": 24.4}, "barrier": {"path": "One step, in the reactant's spin, in which a hydrogen moves from the ligand's β carbon to the centre, through a four-membered ring. No other mechanism was searched, and one may be faster.", "search": "It's the lowest found in 40 tries with the learned potential OrbMol-v2, refined in PBE0-D3(BJ). Only the potential's own saddle, which lies close by, was followed downhill to both sides.", "check_against_measurements": "This reaction counts as unchecked, as the check had too few cases like it. A check on 9 measured activation energies (of β-hydride elimination from alkyls of B, Al and Ga, and of the decay of SiH4, Si2H6 and GeH4) missed its marks, as only 5 gave a saddle in PBE0. With ωB97M-V added for such saddles, 9 of the same cases give one, and ωB97M-V is off by a mean of 10 kJ/mol (6.3%), and most on Si2H6, whose saddle lies under its products. Its changes between like molecules are 83% off, and too few are clear for a verdict.", "from_the_separate_reactants_to_the_saddle_without_tunnelling": {"enthalpy_at_298_K_kJ_per_mol": {"ωB97M-V": 304.6, "PBE0-D3(BJ)": 294.8, "r²SCAN-D4": 283.5, "ωB97M(2)": 305.9, "CCSD(T)": 308.5}, "agreement": "The 5 values agree on its sign. They span 25 kJ/mol, or 8% of ωB97M-V's.", "its_parts_kJ_per_mol": {"ωB97M-V electronic energy": 319.9, "spin–orbit shift": 0.0, "PBE0-D3(BJ) zero-point energy": -13.2, "heating to 298 K": -2.1}, "PBE0-D3(BJ)_entropy_at_298_K_J_per_mol_K": -15, "ωB97M-V_Gibbs_energy_at_1_bar_kJ_per_mol": {"298 K": 309, "500 K": 311, "700 K": 314}, "D3(BJ)_dispersion's_part_of_PBE0's_value_kJ_per_mol": -4.6}, "saddle_in_PBE0-D3(BJ)": {"imaginary_wavenumber_cm⁻¹": 465, "breaking": [{"bond": "C–H", "length_Å": 1.946, "order": 0.12}, {"bond": "Si–N", "length_Å": 1.939, "order": 0.46}], "forming": [{"bond": "Si–H", "length_Å": 1.638, "order": 0.52}], "moving_hydrogen's_intrinsic_charge_e": -0.3, "centre's_intrinsic_charge_e": 1.31, "atoms_Å": "Si 0.000 0.000 0.000; C 3.626 0.650 0.035; C 2.271 1.036 -0.440; C 2.137 1.376 -1.882; N 1.310 1.377 0.386; H 3.948 -0.248 -0.495; H 3.643 0.456 1.106; H 4.343 1.441 -0.205; H 1.297 -0.611 -0.792; H 1.091 1.439 -2.173; H 2.601 2.361 -2.023; H 2.660 0.660 -2.514; H 1.570 1.308 1.363; C 0.805 -2.557 0.793; N 0.251 -1.282 1.160; C 0.178 -1.120 2.587; H 1.838 -2.685 1.154; H 0.211 -3.376 1.220; H 0.818 -2.674 -0.290; H 1.166 -1.254 3.056; H -0.493 -1.859 3.048; H -0.194 -0.127 2.836; C -0.379 -0.942 -2.638; N -0.829 -0.134 -1.534; C -2.099 0.477 -1.846; H -1.080 -1.761 -2.848; H -0.295 -0.349 -3.561; H 0.597 -1.373 -2.420; H -2.031 1.054 -2.778; H -2.887 -0.275 -1.992; H -2.413 1.150 -1.055; C -2.406 0.198 1.391; N -1.228 0.883 0.929; C -1.387 2.306 1.010; H -3.309 0.489 0.829; H -2.611 0.419 2.449; H -2.287 -0.881 1.292; H -2.242 2.672 0.414; H -1.575 2.628 2.046; H -0.495 2.819 0.653"}}, "rates": {"method": "Transition-state theory for this one path, with no tunnelling or recrossing. It's capped where the step or its reverse would outrun the collisions of hard spheres 5 Å across. It's the forward rate alone, in the high-pressure limit, so a small molecule at a reactor's pressure can be far slower, and a surface far faster. The rates aren't checked against measurements, and an error of 10 kJ/mol changes one 8-fold at 300 °C. The methods share their entropies, whose error can be tenfold too, and isn't in the spread.", "200 °C": {"log10_of_the_rate_per_s": {"ωB97M-V": -21.4, "PBE0-D3(BJ)": -20.3, "r²SCAN-D4": -19.0, "ωB97M(2)": -21.5, "CCSD(T)": -21.8}, "spread_across_methods_in_powers_of_ten": 2.8, "in_ωB97M-V": {"set_by": "the saddle", "ΔH_kJ_per_mol": 304, "log10_of_the_prefactor_of_exp(−ΔH/RT)_per_s": 12.2}}, "300 °C": {"log10_of_the_rate_per_s": {"ωB97M-V": -15.4, "PBE0-D3(BJ)": -14.5, "r²SCAN-D4": -13.5, "ωB97M(2)": -15.5, "CCSD(T)": -15.7}, "spread_across_methods_in_powers_of_ten": 2.3, "in_ωB97M-V": {"set_by": "the saddle", "ΔH_kJ_per_mol": 303, "log10_of_the_prefactor_of_exp(−ΔH/RT)_per_s": 12.3}}, "400 °C": {"log10_of_the_rate_per_s": {"ωB97M-V": -11.2, "PBE0-D3(BJ)": -10.4, "r²SCAN-D4": -9.5, "ωB97M(2)": -11.3, "CCSD(T)": -11.5}, "spread_across_methods_in_powers_of_ten": 1.9, "in_ωB97M-V": {"set_by": "the saddle", "ΔH_kJ_per_mol": 303, "log10_of_the_prefactor_of_exp(−ΔH/RT)_per_s": 12.3}}}, "species": [{"species": "Si(NHiPr)(NMe2)3", "name": "tris(dimethylamino)(isopropylamino)silane", "formula": "C9H26N4Si", "spin": "singlet", "starts_relaxed": {"by the learned potential": 44, "by DFT, until clearly higher": 2}, "in_PBE0-D3(BJ)": {"bonds_to_the_centre": [{"ligand": "NHiPr", "count": 1, "distances_Å": {"Si–N": 1.715}, "bond_order": 0.83, "relaxed_force_constant_N_per_m": 411, "ligand's_intrinsic_charge_e": -0.36}, {"ligand": "NMe2", "count": 3, "distances_Å": {"Si–N": 1.72}, "bond_order": 0.8, "relaxed_force_constant_N_per_m": 414, "ligand's_intrinsic_charge_e": -0.38}], "angles_degrees": {"N–Si–N": [104, 105, 111, 112, 113]}, "centre's_charge_e": {"intrinsic": 1.49, "Bader": 3.16}, "dipole_moment_D": 0.29, "highest_filled_level_eV": -5.85, "orbital_gap_eV": 5.59, "zero_point_energy_kJ_per_mol": 946.5, "entropy_at_298_K_J_per_mol_K": 597, "strongest_harmonic_infrared_bands_[cm⁻¹,km/mol]": [[1023, 381], [1330, 214], [2966, 198], [2974, 429], [3007, 309]], "atoms_Å": "Si 0.000 0.000 0.000; C 3.414 2.101 -0.380; C 2.521 0.953 -0.821; C 2.666 0.685 -2.315; N 1.147 1.201 -0.426; H 4.458 1.916 -0.638; H 3.342 2.253 0.698; H 3.110 3.030 -0.874; H 2.840 0.054 -0.284; H 2.035 -0.153 -2.617; H 2.358 1.563 -2.891; H 3.700 0.454 -2.581; H 0.814 2.113 -0.701; C 0.891 -1.304 2.272; N 0.738 -1.306 0.841; C 1.514 -2.330 0.191; H 0.620 -2.279 2.697; H 1.924 -1.089 2.582; H 0.243 -0.553 2.724; H 1.205 -3.332 0.519; H 2.588 -2.237 0.408; H 1.386 -2.277 -0.891; C -1.396 -2.011 -1.346; N -0.736 -0.732 -1.374; C -1.048 0.031 -2.554; H -2.489 -1.915 -1.427; H -1.068 -2.646 -2.180; H -1.174 -2.533 -0.415; H -0.776 -0.521 -3.463; H -2.119 0.270 -2.624; H -0.492 0.969 -2.560; C -2.512 0.388 1.075; N -1.150 0.843 0.960; C -0.811 1.846 1.936; H -3.214 1.227 0.990; H -2.708 -0.104 2.040; H -2.746 -0.323 0.283; H -1.435 2.741 1.815; H -0.960 1.489 2.967; H 0.232 2.141 1.829"}}, {"species": "SiH(NMe2)3", "name": "tris(dimethylamino)silane (3DMAS)", "formula": "C6H19N3Si", "spin": "singlet", "starts_relaxed": {"by the learned potential": 32, "by DFT, until clearly higher": 3}, "in_PBE0-D3(BJ)": {"bonds_to_the_centre": [{"ligand": "H", "count": 1, "distances_Å": {"Si–H": 1.49}, "bond_order": 0.85, "relaxed_force_constant_N_per_m": 272, "ligand's_intrinsic_charge_e": -0.19}, {"ligand": "NMe2", "count": 3, "distances_Å": {"Si–N": 1.72}, "bond_order": 0.83, "relaxed_force_constant_N_per_m": 409, "ligand's_intrinsic_charge_e": -0.37}], "angles_degrees": {"H–Si–N": [104, 118], "N–Si–N": [106, 120]}, "centre's_charge_e": {"intrinsic": 1.27, "Bader": 3.05}, "dipole_moment_D": 0.65, "highest_filled_level_eV": -5.84, "orbital_gap_eV": 5.58, "zero_point_energy_kJ_per_mol": 676.4, "entropy_at_298_K_J_per_mol_K": 493, "strongest_harmonic_infrared_bands_[cm⁻¹,km/mol]": [[1024, 388], [1248, 169], [1331, 208], [2979, 543], [3016, 316]], "atoms_Å": "Si 0.000 0.000 0.000; H -1.024 0.821 -0.705; C -0.105 -2.627 0.868; N -0.744 -1.541 0.170; C -1.816 -1.969 -0.690; H -0.821 -3.164 1.503; H 0.692 -2.250 1.511; H 0.335 -3.361 0.178; H -1.476 -2.673 -1.464; H -2.604 -2.472 -0.115; H -2.267 -1.111 -1.192; C 1.424 1.523 1.830; N 0.462 0.478 1.583; C -0.320 0.158 2.751; H 0.942 2.440 2.196; H 2.155 1.215 2.589; H 1.965 1.768 0.916; H -1.063 -0.602 2.516; H -0.846 1.041 3.141; H 0.318 -0.223 3.560; C 1.340 0.556 -2.359; N 1.406 0.160 -0.977; C 2.662 -0.445 -0.613; H 2.116 1.296 -2.594; H 1.482 -0.294 -3.043; H 0.372 1.007 -2.580; H 2.868 -1.353 -1.198; H 3.498 0.248 -0.779; H 2.662 -0.717 0.443"}}, {"species": "HN=CMe2", "name": "2-propanimine", "formula": "C3H7N", "smiles": "CC(C)=N", "spin": "singlet"}], "run_times": ["search over shapes, conformers and spins, with the learned potential OrbMol-v2, 3 runs (11 to 40 atoms): 27 to 420 s each on 4 vCPUs (AMD EPYC).", "PBE0-D3(BJ) relaxations and vibrations, in the DFT code, 2 runs (29 to 40 atoms): 75 to 326 s each on 16 vCPUs (AMD EPYC).", "single points in four functionals, with PBE0's charges and bond orders, in the DFT code, 3 runs (29 to 40 atoms): 69 to 312 s each on 16 vCPUs (AMD EPYC).", "PBE0-D3(BJ) relaxations and vibrations, in the DFT code (11 atoms): 34 s on 4 vCPUs (AMD EPYC).", "single points in four functionals, with PBE0's charges and bond orders, in the DFT code (11 atoms): 56 s on 4 vCPUs (AMD EPYC).", "CCSD(T) in a triple-zeta basis, and MP2 in a quadruple-zeta one, in the DFT code, 3 runs (29 to 40 atoms): 32 to 95 s each on one H200.", "CCSD(T) in a triple-zeta basis, and MP2 in a quadruple-zeta one, in the DFT code (11 atoms): 25 s on 8 vCPUs (AMD EPYC).", "search for the saddle point, with the learned potential OrbMol-v2 (40 atoms): 2,097 s on 4 vCPUs (AMD EPYC).", "PBE0-D3(BJ) saddle search and vibrations, in the DFT code (40 atoms): 339 s on 16 vCPUs (AMD EPYC)."]}